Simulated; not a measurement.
{"formula": "SrTiO3", "space_group": "Pm-3m", "property": "relaxed structure and ground state", "method": {"name": "MS2", "program": "VASP 6.6.1", "in_general": "The crystal is relaxed with density functional theory in VASP, a plane-wave PAW code, using MS2, a meta-GGA functional, with spin. DFT starts from a learned potential's guess (PET-MAD or PET-OMat) where that lies near the starting structure, and from the starting structure too where the guess goes far. A few collinear magnetic orders are tried wherever a moment survives, and the relaxation keeps the starting symmetry unless such an order lowers it. All this is at 0 K, for perfectly ordered crystals, without zero-point energy, spin–orbit coupling, a Hubbard U or long-range dispersion forces. VASP gives the energies, forces and stresses, and our own optimiser moves the atoms and the cell, with the stress corrected for the finite cutoff. In our tests, runs on one structure settled in states up to 0.17 eV per atom apart, and volumes were up to 8% too small."}, "structure": {"cell": {"a": 3.905}, "sites": [["Sr", "1a", 0, 0, 0], ["Ti", "1b", 0.5, 0.5, 0.5], ["O", "3c", 0, 0.5, 0.5]], "relaxed_in": "MS2", "starting_structure": "a measured one from the Crystallography Open Database", "before_relaxation": {"space_group": "Pm-3m", "cell": {"a": 3.905}, "sites": [["Sr", "1a", 0, 0, 0], ["Ti", "1b", 0.5, 0.5, 0.5], ["O", "3c", 0, 0.5, 0.5]]}}, "values": {"volume_Å3_per_atom": 11.91, "density_g_per_cm3": 5.12, "formation_energy_eV_per_atom": -3.282, "band_gap_eV": 2.19, "least_direct_gap_eV": 2.59, "magnetic_order": "none"}, "measured": ["Measured at an unlisted temperature: a = 3.905 Å (Longo et al., Physical Chemistry Chemical Physics, 2010; COD 7212245). The relaxed volume is the same."], "notes_on_the_results": {"notes": ["Relaxed SrTiO₃: space group Pm-3m, 5 atoms in the primitive cell, 11.91 Å³ per atom, 5.12 g/cm³", "Neighbours: Sr has 12 O at 2.76 Å [SrO₁₂ cuboctahedron]. Ti has 6 O at 1.95 Å [TiO₆ octahedron]. O has 2 Ti at 1.95 Å (180° apart) and 4 Sr at 2.76 Å. The shortest Sr–Ti distance is 3.38 Å, Sr–Sr 3.91 Å and Ti–Ti 3.91 Å.", "Formation energy: −3.282 eV per atom, from fcc Sr (space group Fm-3m), hcp Ti (space group P6_3/mmc) and O₂ molecules.", "Magnetism: no moments survive from a start with parallel spins.", "Band gap (MS2): 2.19 eV, indirect, from R to Γ. The least direct gap is 2.59 eV, at Γ."]}, "run_times": {"this_calculation": ["VASP, MS2 single point, 2 runs (5 atoms): 31 s (5×5×5 k-mesh, spin-polarised, light settings) and 31 s (500 k-points) on 4 vCPUs (AMD EPYC).", "The learned potential PET-OMat, finite-difference Hessian to precondition DFT's relaxation (5 atoms): 10 s on 4 vCPUs (Intel Xeon).", "VASP, MS2 relaxation (5 atoms, 5×5×5 k-mesh, 3 steps): 65 s on 4 vCPUs (AMD EPYC).", "VASP, MS2 single point with band energies (5 atoms, 128 k-points, bands at 49 k-points): 61 s on 4 vCPUs (Intel Xeon).", "Together these used 13 vCPU-minutes."]}}